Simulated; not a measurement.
{"formula": "Zr3Ru4Sb", "space_group": "R-3m", "property": "surface energy and work function", "of": {"face": "(1 0 -1 1)", "termination": "half a plane of Sb, with Ru at 0.49 Å beneath it as cut"}, "method": {"name": "r²SCAN on a slab", "program": "dft", "known_error": "In our r²SCAN tests, work functions were 0.2 eV too low on average and up to 0.7 (37 faces of 16 crystals), and five elements' mean surface energies within 21% of measurement; compounds' are untested."}, "notes": ["The surface stress is rough: in our test on one face of a metal, it went from 0.8 to 1.9 N/m with the mesh and the thickness.", "The moments are sizes, for each element's outermost atoms, however deep those lie. Each is within a sphere whose radius is about 0.4 of its atom's shortest bond, so a change in that bond at the face changes the value by that alone.", "The cut leaves half of one plane on each side, and a face that ends in a whole plane can have very different values.", "The cut breaks 22.8 Zr–Ru (2.77 to 2.82 Å), 14.3 Ru–Ru (3.23 to 3.30 Å), 11.4 Ru–Sb (2.82 to 2.84 Å), 8.6 Zr–Sb (3.22 Å) and 5.7 Zr–Zr (3.27 Å) bonds per nm², for the two new faces together.", "The slab is bare and stoichiometric. A learned potential (PET-OMat) chose its cut and starting positions, from which r²SCAN relaxed it. A reconstruction may have been missed, and no other thickness was tried.", "The values leave out spin–orbit coupling.", "The remaining notes are on the crystal's structure and ground state.", "The magnetic orders were compared without spin–orbit coupling, which is strong on Ru, and can change which is lowest."], "caution": "Some of these results are doubtful; see the notes after them.", "values": {"surface_energy_J_per_m2": 1.88, "work_function_eV": 3.91, "tensile_surface_stress_averaged_over_directions_N_per_m": 2.3, "outer_atoms_move_out_from_slab_middle_A": {"Sb": -0.09}, "moment_within_spheres_of_topmost_atoms_μB": {"Ru": 0.0}, "their_moment_within_spheres_in_the_crystal_μB": {"Ru": 0.23}}, "structure": {"cell": {"a": 4.574, "c": 22.631}, "sites": [["Zr", "3a", 0, 0, 0], ["Zr", "6c", 0, 0, 0.2479], ["Ru", "6c", 0, 0, 0.123], ["Ru", "6c", 0, 0, 0.3744], ["Sb", "3b", 0, 0, 0.5]], "relaxed_in": "r²SCAN", "starting_structure": "a guess, made by putting other elements into another crystal's structure, and relaxing or resizing it with learned potentials", "slab": {"atoms": 48, "thickness_A": 11.7, "surface_cell": {"a": 7.99, "b": 9.15, "gamma": 73.4}}}, "ground_state": {"method": "r²SCAN", "program": "dft", "energy_above_hull_meV_per_atom": 57, "magnetic_order": "ferromagnetic"}, "notes_on_the_results": {"notes": ["The slab loses the crystal's weak moments, of up to 0.34 μB, so its energy is counted from the crystal without them. A run can lose moments even where they would lower its energy, so a slab with moments may be lower.", "Another cut of this face gives 1.93 J/m², as the mean of its two sides.", "The remaining notes are on the crystal's structure and ground state.", "DFT often gives a metal weak moments that the real one lacks, so this one's may not be real."]}, "run_times": {"this_property": ["The learned potential PET-OMat, first guess at the structure, which DFT may not use (8 atoms): 8 s on 4 vCPUs (AMD EPYC).", "The learned potential PET-OMat, screening and relaxations of candidate slabs, 3 runs (at most 96 atoms): from 46 s (1 face) to 3.0 min (15 faces) on 16 vCPUs, summing to 4.6 min.", "r²SCAN relaxation in a fixed cell, 9 runs (spin-polarised, cell with vacuum): from 23 s (16 atoms, 64 k-points, 5 steps) to 7.4 min (48 atoms, 20 k-points, 5 steps) on 16 vCPUs, summing to 28 min.", "r²SCAN single point, 14 runs: from 22 s (24 atoms, 84 k-points, cell with vacuum) to 5.9 min (24 atoms, 84 k-points, spin-polarised, cell with vacuum) on 16 vCPUs, summing to 28 min.", "Together these used 16 vCPU-hours.", "These runs were for 6 cuts of its faces together."]}}